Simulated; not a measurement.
{"formula": "Ca2Ir2Zn3Al", "space_group": "Cm", "property": "orbital make-up of the electronic states", "method": {"name": "r²SCAN, with Löwdin's projections of the states", "program": "our DFT code", "known_error": "In our tests on 61 crystals, our DFT code and VASP agreed within 0.05 eV on a centre and 1 point on a share nine times in ten, but another choice of orbitals often changes a share by 10 to 60% of itself, and typically moves a centre by 0.1 eV, or by 0.3 for an early metal's d and 0.7 for a metal's p."}, "notes": ["Our DFT code projects the states on free atoms' orbitals, made orthogonal by Löwdin's method, and our own script averages over energy, so counts and shares are approximate.", "A shell's centre is the mean energy of the middle 80% of its filled states, over all its element's atoms, and its marks are the means around their 10% and 90% points. Its count includes its share of the bonds, so a formally empty shell has one too.", "In our tests against measurement (in arXiv:1505.05245 and arXiv:2007.11150), r²SCAN put the d states of Zn and Cd 1.6 to 3.2 eV too high.", "Energies are from the Fermi level, and states are counted down to −12 eV, or −17 for Zn 3d and Al 3p. A shell may have gaps between its marks, so its centre is a mean and needn't be a level. Weight in a distant band can pull a mark far out, and the centre too.", "Densities of states are of both spins, and are converged to about 5%, except beside narrow peaks and in dips. Those at the Fermi level are averaged over about 0.1 eV, so beside a steep edge they take in its tail.", "The rest of the states lies in shells that aren't named, such as most elements' outer s, or in no orbital, as between the atoms. Most metals' empty p shells aren't projected on, so their neighbours' counts and shares take in part of that weight.", "The empty d shell of Ca is projected on for the shares, and not for the counts.", "The d shell of Ca is wide enough to take in part of the neighbours' states, so its weight at the Fermi level can be too high.", "These states are calculated without spin–orbit coupling, which would split Ir 5d."], "structure": {"cell": {"a": 10.495, "b": 4.102, "c": 7.185, "beta": 90.43}, "sites": [["Ca", "2a", 0, 0, 0], ["Ca", "2a", 0.1184, 0, 0.5045], ["Ir", "2a", 0.2766, 0, 0.0088], ["Ir", "2a", 0.8341, 0, 0.5068], ["Zn", "2a", 0.398, 0, 0.6961], ["Zn", "2a", 0.4016, 0, 0.3171], ["Zn", "2a", 0.7133, 0, 0.8112], ["Al", "2a", 0.7324, 0, 0.1946]], "relaxed_in": "r²SCAN", "starting_structure": "a calculated one from the Open Quantum Materials Database"}, "values": {"filled_shells": {"Ir 5d": {"electrons_per_atom": 8.7, "centre_eV": -2.45, "lower_mark_eV": -4.5, "upper_mark_eV": -1.2}, "Zn 3d": {"electrons_per_atom": 10.0, "centre_eV": -7.24, "lower_mark_eV": -7.5, "upper_mark_eV": -6.8}, "Al 3p": {"electrons_per_atom": 2.5, "centre_eV": -3.22, "lower_mark_eV": -6.4, "upper_mark_eV": -0.5}}, "states_at_the_fermi_level_per_eV_per_atom": 0.44, "mean_states_per_eV_per_atom_in_ranges_from_the_fermi_level": {"−1.5 to 0 eV": 0.45, "−0.3 to 0 eV": 0.44, "0 to 0.3 eV": 0.42, "0 to 1.5 eV": 0.47}, "shares_at_the_fermi_level_percent": {"Ir 5d": 24, "Ca 3d": 20, "Al 3p": 16, "Zn 3d": 1, "the rest": 39}, "states_at_the_fermi_level_per_eV_per_atom_of_its_element": {"Ca 3d": 0.35, "Ir 5d": 0.43, "Zn 3d": 0.011, "Al 3p": 0.56}}, "ground_state": {"method": "r²SCAN", "program": "our DFT code", "energy_above_hull_meV_per_atom": 100, "magnetic_order": "none"}, "notes_on_the_results": {"notes": ["Within 1.5 eV of the Fermi level the density of states, per eV and atom and averaged over about 0.1 eV, is highest (0.61) at −1.40 eV. Within 1.5 eV of the Fermi level it is lowest (0.33) at −0.95 eV."]}, "run_times": {"this_property": ["Our DFT code, r²SCAN single point with density of states, 2 runs (8 atoms, 405 k-points, 2,601-point k-mesh for the density of states): 95 s to 2.2 min each on 16 vCPUs (Intel Xeon).", "Of these, the runs added for the analysis of the shells (methods run: r²SCAN) used 35 vCPU-minutes.", "Of these, the runs added for the analysis of the Fermi level (methods run: r²SCAN) used 25 vCPU-minutes.", "A calculation may also rest on runs that weren't added for it."]}}